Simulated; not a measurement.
{"step": "SiF4* → SiF3* + F*", "face": "tetragonal WSi₂(112)", "about": "Part of a network of reactions for the thermal atomic layer deposition of WSi2 on itself. The slab was cut from the crystal at rev-vdW-DF2's lattice (a = 3.226, c = 7.858 Å), and is 8.4 Å thick, with its lowest 57% of atoms held and Si outermost. In rev-vdW-DF2 it had the lowest surface energy of 19 endings of 9 low-index faces that aren't polar, each in its smallest cell, at chemical potentials midway between those of the film's equilibria with its two neighbouring solids. In rev-vdW-DF2's tests of this slab with Cl, CO and an adatom, a finer k-mesh than the energies' moved an energy of adsorption by up to 0.005 eV (0.3%), a wider cell (where the site was the same) by 0.04 eV (2.4%), and more held layers by 0.09 eV (5.5%), where the percentages are of those energies' mean size. Its outer atoms shift off their symmetric places, in patterns that lie within 0.02 eV a cell of one another. The film is taken to be this form of the crystal, though it may grow in another, or be amorphous.", "method": "Plane-wave PAW DFT in our DFT code. rev-vdW-DF2 made the structures and vibrations, from starts that learned potentials proposed, and r²SCAN+rVV10, optB88-vdW and RPBE are single points on those structures. optB88-vdW is close kin to rev-vdW-DF2, so their agreement shows little, and RPBE has no dispersion, so it binds large fragments too weakly. A star marks what is adsorbed. Each fragment is alone in its cell on a clean face, where a film that grows is crowded and rough. Energies are electronic, with no zero-point energy unless they say so. The slab is W24Si60, with its lowest 48 atoms held, in a cell of 1.24 nm² by 27.5 Å, with a dipole correction. Its k-mesh is 2×2 shifted for structures and 3×3 for energies, which are extrapolated from a Gaussian smearing of 0.2 eV. Each energy had a search for lower electronic states. rev-vdW-DF2's also tested for a magnet, and the other methods have spin only where it found one. Wavenumbers are with the slab held still, so by the reduced mass the stretch of a bond to one of its atoms is too low, by up to about half where that atom is much the lighter. Reactants and products are each at their lowest found, and apart, from runs that aren't among those timed here. For a metal complex that any cycle doses, a whole silane, H2, O2, O3 and N2O, that is only among the forms in which it lands from the gas. Free molecules and solids were relaxed in rev-vdW-DF2 too, in cells and meshes of their own, and each method has one cutoff for them and the slab. Atoms count as bonded within 1.22 times the sum of their covalent radii plus 0.1 Å, and hollows of different stacking aren't told apart.", "search": "The learned potential PET-MAD began 18 scans and 40 guesses with the bonds half made, and refined the lowest, which it also tried at 24 other places. Another learned potential climbed from 32 copies of the lowest tops. DFT tried 4 of the lowest paths, and a lower one may exist. Moves between sites and conformers are taken to be faster than the step. One calculator jumped between all these structures, which is the likely cause of any warning on its trajectory's energy.", "known_errors": ["Against 15 barriers of small molecules on Ru, Rh, Ir and NiAl, derived from measurements (three are those of functionals that match molecular beams, one of them RPBE), the mean absolute error was 0.41 eV (46% of the mean size) in rev-vdW-DF2, 0.50 (55%) in r²SCAN+rVV10, 0.35 (39%) in optB88-vdW and 0.16 (18%) in RPBE. On average rev-vdW-DF2 put the 7 from the gas 0.56 eV (77%) too low, the 5 splittings on the surface 0.29 eV (31%) too low and the 3 recombinations 0.28 eV (22%) too high. In rev-vdW-DF2, 29 differences between them of over 0.2 eV (0.87 on average) were 58% off, and 86% had the right sign. So rev-vdW-DF2 missed our pass mark (0.2 eV and 25%, with differences under 50% off and 85% right in sign). RPBE met it. Trends between faces are barely tested. No measured case had a halogen, a precursor or a large ligand, or was on Mo or a silicide.", "A random 162 steps were searched again on PET-MAD alone, about three times as hard and from another seed. In rev-vdW-DF2 its top was over 0.1 eV lower (about 14% of a typical barrier) in 24, and that much higher in 11. Only 10 of the lower ones were converged saddles that lead to the products, and those were at most 0.5 eV lower.", "As a test of the program alone, VASP made r²SCAN+rVV10 single points on the same structures for 1099 steps of smaller fragments without spin. Its barriers differed from our DFT code's by a mean 0.004 eV (0.6% of their mean size), and by at most 0.03."], "outcome": "The top is a saddle that was converged on DFT's forces, with a negative curvature along its mode. DFT relaxations from its two sides gave the structures before and after it. Those could stop at 0.05 eV/Å, so either may be a shelf and no true minimum. It's the highest point of a path of several stages, not all of which DFT followed.", "top_above_the_reactants_eV": {"r²SCAN+rVV10": 0.96, "optB88-vdW": 0.9, "RPBE": 1.31}, "top_above_the_free_molecule_eV": {"r²SCAN+rVV10": 0.7, "optB88-vdW": 0.61, "RPBE": 1.39, "signs": "agree"}, "reaction_energy_eV": {"rev-vdW-DF2": -1.05, "r²SCAN+rVV10": -1.12, "optB88-vdW": -1.05, "RPBE": -1.0, "range": "0.12 eV, 11% of their mean size (0.07 eV without RPBE)", "signs": "agree"}, "rates": {"about": "By transition-state theory, at kT/h over the highest in free energy of the top and the two sides, with no tunnelling, diffusion or count of equivalent paths. Where two fragments meet, a constant is per site, and is to be multiplied by both coverages. The adsorbate's atoms vibrate harmonically on a rigid slab, with imaginary modes and those under 50 cm⁻¹ raised to that, which understates the entropy of what is loosely bound.", "°C": [200, 300, 400], "forward": {"rev-vdW-DF2_zero_point_change_to_the_top_eV": -0.05, "rev-vdW-DF2_prefactor_over_the_top_at_300_°C_per_s": "1.3e+11", "log10_rate_constant_per_s": {"rev-vdW-DF2": [2.1, 3.7, 4.8], "r²SCAN+rVV10": [1.4, 3.1, 4.3], "optB88-vdW": [2.1, 3.7, 4.8], "RPBE": [-2.4, 0.0, 1.7], "range": [4.5, 3.7, 3.1], "range_without_RPBE": [0.7, 0.6, 0.5]}}, "backward": {"rev-vdW-DF2_zero_point_change_to_the_top_eV": -0.02, "rev-vdW-DF2_prefactor_over_the_top_at_300_°C_per_s": "6.3e+11", "log10_rate_constant_per_s": {"rev-vdW-DF2": [-8.7, -5.1, -2.6], "r²SCAN+rVV10": [-10.2, -6.3, -3.6], "optB88-vdW": [-8.7, -5.1, -2.6], "RPBE": [-12.6, -8.4, -5.4], "range": [3.9, 3.3, 2.8], "range_without_RPBE": [1.5, 1.2, 1.0]}}, "from_the_gas": {"about": "Of an ideal gas that is trapped at every collision, and then either leaves or takes this step, on 15 sites a nm².", "collisions_per_site_and_s_at_10_Pa": [7900.0, 7200.0, 6600.0], "log10_chance_per_collision": {"rev-vdW-DF2": [-10.9, -9.5, -8.5], "r²SCAN+rVV10": [-11.1, -9.7, -8.6], "optB88-vdW": [-10.2, -8.9, -8.0], "RPBE": [-18.5, -15.8, -13.8], "range": [8.3, 6.9, 5.8], "range_without_RPBE": [0.9, 0.8, 0.6]}}}, "in_rev-vdW-DF2": {"apart": {"SiF4*": "no bond to the slab", "F*": "F to 1 Si", "SiF3*": "Si to 1 Si"}, "along_the_path": {"before": {"eV_against_the_top_on_the_structures_mesh": -0.24, "parting_Si2–F4_Å": 1.61, "bonded": "Si to 1 Si"}, "top": {"eV_against_the_top_on_the_structures_mesh": 0.0, "parting_Si2–F4_Å": 1.84, "bonded": "Si to 1 Si; F to 1 Si"}, "after": {"eV_against_the_top_on_the_structures_mesh": -1.84, "parting_Si2–F4_Å": 4.66, "bonded": "Si to 1 Si; F to 1 Si"}}, "at_the_top": {"bonds_to_the_slab_Å": {"Si2–Si(s)": [2.48], "F4–Si(s)": [1.99]}, "own_bonds_Å": {"F1–Si2": 1.65, "Si2–F3": 1.66, "Si2–F4": 1.84, "Si2–F5": 1.6}, "bader_charge_e": -0.67, "bader_charges_e": {"F1": -0.86, "Si2": 2.76, "F3": -0.86, "F4": -0.87, "F5": -0.84}, "work_function_eV": {"clean": 4.63, "with_it": 5.38}, "largest_move_of_a_slab_atom_Å": 0.18, "wavenumbers_cm-1": "94i 58 100 102 120 147 155 319 336 346 394 415 573 810 858", "structure_Å": "F1 0.00 0.00 1.90; Si2 1.17 -1.16 2.01; F3 2.46 -2.19 1.83; F4 2.39 0.20 1.84; F5 0.98 -1.43 3.58; Si(s) 0.09 -2.40 0.15; Si(s) 3.07 0.78 0.06"}}, "notes": ["SiF4* is taken as it lands from the gas, with no full bond from its Si to the slab. A form with one may be much lower, and may be the one in which it lands on another face."], "run_times": ["a search for a fragment's poses with the learned potential PET-MAD (89 atoms): 946 s on 16 vCPUs (AMD EPYC).", "a search for a step's saddles with the learned potential PET-MAD (89 atoms): 1,877 s on 16 vCPUs (AMD EPYC).", "rev-vdW-DF2 search for a saddle and its ends in our DFT code, with the learned potential PET-MAD choosing the steps, 2 runs (89 atoms): 867 to 1,007 s each on 16 vCPUs (AMD EPYC).", "rev-vdW-DF2 relaxation of a slab in our DFT code (84 atoms): 26 s on 16 vCPUs (AMD EPYC).", "rev-vdW-DF2 single point on a slab in our DFT code, with a search for lower electronic states, 3 runs (84 to 89 atoms): 15 to 327 s each on 16 vCPUs (AMD EPYC).", "r²SCAN+rVV10 single point on a slab in our DFT code, with a search for lower electronic states, 2 runs (84 to 89 atoms): 90 to 153 s each on 16 vCPUs (AMD EPYC).", "optB88-vdW single point on a slab in our DFT code, with a search for lower electronic states, 2 runs (84 to 89 atoms): 30 to 66 s each on 16 vCPUs (AMD EPYC).", "RPBE single point on a slab in our DFT code, with a search for lower electronic states, 2 runs (84 to 89 atoms): 39 to 46 s each on 16 vCPUs (AMD EPYC, Intel Xeon).", "searches for saddles and their ends with a learned potential, and not DFT (89 atoms): 45 s on one shared H100.", "rev-vdW-DF2 force constants of an adsorbate by finite differences in our DFT code (89 atoms): 515 s on 16 vCPUs (AMD EPYC)."]}